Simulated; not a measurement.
{"formula": "Mn2ZrNbO8", "space_group": "Cmmm", "property": "altermagnetism and spin splitting", "method": {"name": "r²SCAN+U (U = 1.7 eV on Mn)", "program": "our DFT code", "known_error": "Its classing of a given order agreed with a second analysis for all 137 antiferromagnets in our tests, so it is as sure as the calculated order and structure."}, "notes": ["These values belong to the calculated collinear order, which may well not be the real one, and another order would have others.", "The remaining notes are on the crystal's structure and ground state.", "r²SCAN+U can choose the wrong magnetic order, or give one to a crystal that really has none."], "caution": "The crystal's structure or ground state is in some doubt; see the notes after the results.", "values": {"is_altermagnet": false, "largest_spin_moment_within_a_sphere_μB": 3.06}, "structure": {"cell": {"a": 6.557, "b": 6.653, "c": 6.107}, "sites": [["Mn", "4k", 0, 0, 0.2511], ["Zr", "2b", 0.5, 0, 0], ["Nb", "2c", 0.5, 0, 0.5], ["O", "4g", 0.1815, 0, 0], ["O", "4h", 0.1901, 0, 0.5], ["O", "8n", 0, 0.3016, 0.2616]], "relaxed_in": "r²SCAN+U (U = 1.7 eV on Mn)", "starting_structure": "a calculated one from the Alexandria database"}, "ground_state": {"method": "r²SCAN+U", "program": "our DFT code", "energy_above_hull_meV_per_atom": 86, "magnetic_order": "antiferromagnetic"}, "repeats": [{"of": "an analysis of altermagnetism", "report": ["VASP calculated it again in r²SCAN+U, from its magnetic order and with no atom moved. The largest moment in an atom's sphere is 3.06 μB, where it was 3.06.", "Spin symmetry: it isn't an altermagnet, since an inversion takes one spin's atoms to the other's, which makes the two spins' bands the same at every k-point. None of the orders that the ground state searched is one.", "VASP made no search of its own for magnetic orders."], "run_times": {"this_calculation": ["Our DFT code, r²SCAN+U single point, 3 runs (12 atoms, spin-polarised): from 12 s (36 k-points, light settings) to 15 s (72 k-points) on 4 vCPUs (AMD EPYC), summing to 41 s.", "Our DFT code, r²SCAN+U single point (12 atoms, 640 k-points, spin-polarised): 18 s on 16 vCPUs (AMD EPYC).", "Our DFT code, r²SCAN+U search for the lowest filling of the orbitals, 2 runs (12 atoms, 3×3×3 k-mesh, spin-polarised, light settings): 11 to 41 s each on 4 vCPUs (AMD EPYC)."]}}], "notes_on_the_results": {"notes": ["In the calculated order, spins are opposed in all of the Mn–Mn pairs at 3.04 Å and in all at 3.07 Å. The real crystal's pattern can be another.", "It isn't an altermagnet, since an inversion takes one spin's atoms to the other's, which makes the two spins' bands the same at every k-point. None of the orders that were searched is one.", "The remaining notes are on the crystal's structure and ground state.", "The ground state's Fermi level lies about 0.7 eV above a gap of about 0.5 eV, with 1 electron between them for every 12 atoms.", "The crystal comes out as a metal with its U, which suits insulators: a U favours moments, and an order of charges or orbitals that would open a gap can be missed."]}}